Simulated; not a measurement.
{"formula": "SrThBr6", "space_group": "Pmma", "property": "point defect", "of": {"defect": "Sr vacancy"}, "method": {"name": "HSE06 supercell at one k-point, with the atoms held where r²SCAN+rVV10 left them after a search in PBEsol, and corrected for its size", "program": "VASP 6.6.1, with our DFT code for the band gap and the permittivities, and pydefect 0.10.1 for the correction", "known_error": "This sort of defect wasn't checked systematically, but donors' levels deeper than 0.1 eV were 0.3 eV from measured ones on average, and anion vacancies' 0.5 eV; it binds localised holes less deeply than our study in r²SCAN, by up to 2 eV in the widest gaps."}, "notes": ["Charges from +2 to −2 were calculated, in a supercell of 48 atoms whose images lie 10.2 Å apart. There, at one mean-value k-point, away from Γ, VASP relaxed 28 defect structures with PBEsol, and then, with r²SCAN+rVV10, the best at each charge that the defect held. A relaxation stops, often at its first step in the second functional, once it is predicted to gain under 4 meV more in the first or 8 meV in the second, and that gain is counted. One that runs out of steps may have up to 50 meV left. The size correction (after Kumagai and Oba) uses a static permittivity of 6.8 to 12.5 by axis.", "The remaining notes are on the crystal's structure and ground state.", "The gap of a halide in r²SCAN+rVV10 is typically 25 to 35% too narrow, by our tests.", "With spin–orbit coupling a gap in r²SCAN+rVV10 is usually too narrow, so it needn't be nearer the real one than the gap without."], "caution": "Some of these results are doubtful; see the notes after them.", "values": {"stable_charges": null, "transition_levels": null}, "structure": {"cell": {"a": 9.215, "b": 4.387, "c": 11.785}, "sites": [["Sr", "2e", 0.25, 0, 0.2379], ["Th", "2f", 0.25, 0.5, 0.7657], ["Br", "2e", 0.25, 0, 0.592], ["Br", "2f", 0.25, 0.5, 0.0487], ["Br", "4i", 0.0672, 0, 0.8638], ["Br", "4j", 0.0491, 0.5, 0.3483]], "relaxed_in": "r²SCAN+rVV10", "starting_structure": "a calculated one from the Materials Project"}, "ground_state": {"method": "r²SCAN+rVV10", "program": "our DFT code", "energy_above_hull_meV_per_atom": 32, "magnetic_order": "none"}, "notes_on_the_results": {"notes": ["VASP then ran HSE06 on four of the defect's structures and on the perfect cell, with the atoms held. Those are the states that were stable in r²SCAN or might become so, and the hybrid hasn't tested any other charge. The valence-band top is the perfect cell's highest level, moved by r²SCAN's step from its k-point to the true top, and the gap of 3.8 eV is HSE06's by our DFT code. These values leave out spin–orbit coupling, which narrows the ground state's gap by 0.17 eV.", "Its levels in HSE06 aren't settled, since not every run finished soundly.", "Counting from the valence-band top, the study from r²SCAN+rVV10's energies, in the same gap, has (0/−1) unsettled at 0.79 eV; (−1/−2) at 1.38 eV. That study's energy at a charge of −1 isn't plain r²SCAN's, whose self-interaction tends to spread a carrier. The trapped hole's energy is taken from its orbital, as calculated in the same structure without that carrier.", "These further numbers aren't settled. By HSE06's own states, at 0, −1 and −2, the metastable (−1/−2) lies 0.91 eV above the valence-band top, and (0/−2) lies 1.16 eV above the valence-band top."]}, "run_times": {"this_property": ["Our DFT code, r²SCAN single point, 2 runs (16 atoms): 13 s (24 k-points) and 20 s (84 k-points) on 4 vCPUs (AMD EPYC).", "Our DFT code, r²SCAN single point with band energies (16 atoms, 24 k-points, bands at 55 k-points): 13 s on 16 vCPUs (AMD EPYC).", "Our DFT code, r²SCAN single point with band energies (16 atoms, 24 k-points, bands at 14 k-points): 16 s on 4 vCPUs (AMD EPYC).", "Our DFT code, HSE06 single point with band energies (16 atoms, 30 k-points, bands at 1 k-point): 41 s on 32 vCPUs (AMD EPYC).", "Our DFT code, r²SCAN single point with band energies (16 atoms, 48 k-points, bands at 4 k-points): 24 s on 4 vCPUs (Intel Xeon).", "Our DFT code, r²SCAN DFPT Γ-point phonons, permittivity and Born charges with their ground state (16 atoms, 36 k-points, further k-points of its own for the field's response): 66 s on 16 vCPUs (Intel Xeon).", "pydefect, finite-size charge corrections, 25 runs: 1 to 3 s each on 4 vCPUs, summing to 56 s.", "Its runs, timed or not, include those on the perfect crystal, and the semilocal search for the defect's structures."]}}